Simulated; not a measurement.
{"step": "Ir(C2H4)2(acac)* → Ir(C2H4)(acac)* + C2H4*", "covered_by": "B*, 4 in the cell, or 2.2 a nm²", "abbreviations": {"acac": "acetylacetonate, C5H7O2"}, "face": "Ir(211)", "about": "Part of a network of reactions for the thermal atomic layer deposition of Ir on itself. The slab was cut from the crystal at rev-vdW-DF2's lattice (a = 3.859 Å), and is 8.5 Å thick, with its lowest 50% of atoms held. It has (111) terraces three atoms wide, between (100) steps. In rev-vdW-DF2's tests of this slab with Cl, CO and an adatom, a finer k-mesh than the energies' moved an energy of adsorption by up to 0.008 eV (0.4%), a wider cell (where the site was the same) by 0.009 eV (0.5%), and more held layers by 0.02 eV (1.2%), where the percentages are of those energies' mean size.", "method": "Plane-wave PAW DFT in our DFT code. rev-vdW-DF2 made the structures and vibrations, from starts that learned potentials proposed, and r²SCAN+rVV10, optB88-vdW and RPBE are single points on those structures. optB88-vdW is close kin to rev-vdW-DF2, so their agreement shows little. RPBE has no dispersion, so it binds large fragments too weakly, to the slab and to each other. A star marks what is adsorbed. Energies are electronic, with no zero-point energy unless they say so. PET-MAD ran with D3 dispersion. The slab is Ir120, with its lowest 60 atoms held, in a cell of 1.82 nm² by 27.5 Å, with a dipole correction. Its k-mesh is 2×2 shifted for structures and 2×2 shifted for energies, which are extrapolated from a Gaussian smearing of 0.2 eV. Each energy had a search for lower electronic states. rev-vdW-DF2's also tested for a magnet, and the other methods have spin only where it found one. In a bond or a structure the slab's atoms are marked (s) and the layer's (l), and z is from the slab's highest atom under the layer alone. Atoms count as bonded within 1.22 times the sum of their covalent radii plus 0.1 Å, and hollows of different stacking aren't told apart. Wavenumbers are with the slab held still, so by the reduced mass the stretch of a bond to one of its atoms is too low, by up to about half where that atom is much the lighter. The layer is held still too, so the stretch of a heavy atom's bond to one of its light atoms can be several times too low. The layer serves as the surface. Its atoms stay near their places in the lowest arrangement found in which all touch the slab, and none of the slab's moves by over about 1.8 Å. Each energy is taken against that layer alone. Whatever the equation names is added to the whole layer. Whether such a layer would form, or last at a process's temperature, isn't tested here. Each reactant and product is at its lowest found, in a cell of its own with the whole layer.", "the_layer_alone_in_rev-vdW-DF2": {"copies_by_their_bonds": {"B to 4 Ir": 4}}, "search": "The learned potential PET-MAD began 32 scans, and refined the lowest. DFT tried 3 of its lowest paths, and a lower one may exist. Moves between sites are taken to be faster than the step.", "known_errors": ["Against 15 barriers of small molecules on Ru, Rh, Ir and NiAl, derived from measurements (three are those of functionals that match molecular beams, one of them RPBE), the mean absolute error was 0.41 eV (46% of the mean size) in rev-vdW-DF2, 0.50 (55%) in r²SCAN+rVV10, 0.35 (39%) in optB88-vdW and 0.16 (18%) in RPBE. On average rev-vdW-DF2 put the 7 from the gas 0.56 eV (77%) too low, the 5 splittings on the surface 0.29 eV (31%) too low and the 3 recombinations 0.28 eV (22%) too high. In rev-vdW-DF2, 29 differences between them of over 0.2 eV (0.87 on average) were 58% off, and 86% had the right sign. So rev-vdW-DF2 missed our pass mark (0.2 eV and 25%, with differences under 50% off and 85% right in sign). RPBE met it. Trends between faces are barely tested. No measured case had a halogen, a precursor or a large ligand, or was on Mo or a silicide.", "In all 26 whole reactions that were checked against tabulated enthalpies (of metal halides, carbonyls and RuO₄), all four methods put the way from the gaseous precursor to the film too far uphill, by a mean 1.6 to 1.9 eV a molecule (47% to 57% of the mean size). Their spread doesn't show this error, and how it's shared among the steps is unknown.", "That check is of clean faces. Among spectators only two values were checked, water's binding among O on Ru and CO's barrier to burning among O on Rh (with 0.44 of a layer, against the measured 0.5), and the mean absolute error was 0.18 eV (20% of the mean size) in rev-vdW-DF2, 0.33 (37%) in r²SCAN+rVV10, 0.18 (21%) in optB88-vdW and 0.27 (30%) in RPBE. These are too few for a pass.", "A lower arrangement may exist. A fragment that is no step's reactant has seldom had such a start.", "Of 161 random states and tops on covered faces, a search twice as long from another seed found one lower by over 0.1 eV for 29 (18%), by 1.12 eV at most, and only a higher one for 25. It found one for 1 of the 2 that had none.", "In 14 random cases with no spin in the narrower cells, VASP's r²SCAN+rVV10 gave the saddles' heights over their two ends within 0.008 eV of this program's on average (1.0% of their mean size), and 0.04 eV at worst."], "outcome": "The top is a saddle that was converged on DFT's forces, with a negative curvature along its mode. DFT relaxations from its two sides gave the structures before and after it. Those could stop at 0.05 eV/Å, so either may be a shelf and no true minimum. It's the highest point of a path of several stages, not all of which DFT followed. The reactants are still whole on both sides of this saddle, so it only changes how they're bound. A further search went on from there towards the products, and its top lies 0.41 eV lower in rev-vdW-DF2, though that is no converged saddle.", "top_above_the_reactants_eV": {"covered": {"rev-vdW-DF2": 0.24, "r²SCAN+rVV10": 0.31, "optB88-vdW": 0.19, "RPBE": 0.18, "range": "0.13 eV, 57% of their mean size (0.12 eV without RPBE)"}, "clean": {"rev-vdW-DF2": 0.22, "r²SCAN+rVV10": 0.33, "optB88-vdW": 0.14, "RPBE": -0.04}}, "top_above_the_free_molecule_eV": {"covered": {"rev-vdW-DF2": -2.9, "r²SCAN+rVV10": -3.41, "optB88-vdW": -2.88, "RPBE": -0.33, "range": "3.08 eV, 129% of their mean size (0.53 eV without RPBE)", "signs": "agree"}, "clean": {"rev-vdW-DF2": -2.98, "r²SCAN+rVV10": -3.59, "optB88-vdW": -2.95, "RPBE": -0.5}}, "rise_of_the_top_from_the_clean_face_eV": {"rev-vdW-DF2": 0.08, "r²SCAN+rVV10": 0.18, "optB88-vdW": 0.08, "RPBE": 0.17, "range": "0.10 eV, 78% of their mean size (0.10 eV without RPBE)", "signs": "agree"}, "rates": {"about": "By transition-state theory, at kT/h over the highest in free energy of the top and the two sides, with no tunnelling, diffusion or count of equivalent paths. Where two fragments meet, a constant is per site, and is to be multiplied by both coverages. The adsorbate's atoms vibrate harmonically on a rigid slab, with imaginary modes and those under 50 cm⁻¹ raised to that, which understates the entropy of what is loosely bound. They leave out the layer's own vibrations and the entropy of its arrangements. The products apart have no energy here, so no rise to them is counted.", "°C": [200, 300, 400], "forward": {"rev-vdW-DF2_zero_point_change_to_the_top_eV": -0.02, "rev-vdW-DF2_prefactor_over_the_top_at_300_°C_per_s": "1.7e+13", "log10_rate_constant_per_s": {"rev-vdW-DF2": [10.8, 11.3, 11.6], "r²SCAN+rVV10": [10.1, 10.7, 11.1], "optB88-vdW": [11.4, 11.8, 12.0], "RPBE": [11.4, 11.8, 12.1], "range": [1.3, 1.1, 1.0], "range_without_RPBE": [1.3, 1.1, 0.9]}}, "from_the_gas": {"about": "Of an ideal gas that is trapped at every collision, and then either leaves or takes this step, on 15 sites a nm².", "collisions_per_site_and_s_at_10_Pa": [4300.0, 3900.0, 3600.0], "log10_chance_per_collision": {"rev-vdW-DF2": [0.0, 0.0, 0.0], "r²SCAN+rVV10": [0.0, 0.0, 0.0], "optB88-vdW": [0.0, 0.0, 0.0], "RPBE": [-3.7, -4.3, -4.6], "range": [3.7, 4.3, 4.6], "range_without_RPBE": [0.0, 0.0, 0.0]}}}, "in_rev-vdW-DF2": {"apart": {"Ir(C2H4)2(acac)*": "Ir to 1 B and 1 Ir; C to 1 Ir (×3); H to 1 Ir; O to 1 Ir"}, "along_the_path": {"before": {"eV_against_the_top_on_the_structures_mesh": -0.23, "parting_Ir1–C5_Å": 2.11, "bonded": "Ir to 1 B and 1 Ir; C to 1 Ir (×3); H to 1 Ir; O to 1 Ir"}, "top": {"eV_against_the_top_on_the_structures_mesh": 0.0, "parting_Ir1–C5_Å": 2.11, "bonded": "Ir to 1 B and 1 Ir; C to 1 Ir (×3); O to 1 Ir"}, "after": {"eV_against_the_top_on_the_structures_mesh": -0.64, "parting_Ir1–C5_Å": 2.11, "bonded": "Ir to 1 B and 2 Ir; C to 1 Ir (×3); O to 1 Ir"}}, "at_the_top": {"bonds_to_the_slab_Å": {"Ir1–B(l)": [2.13], "Ir1–Ir(s)": [2.69], "C8–Ir(s)": [2.29], "C20–Ir(s)": [2.17], "C22–Ir(s)": [2.21], "O27–Ir(s)": [2.11]}, "own_bonds_Å": {"Ir1–C2": 2.15, "Ir1–C5": 2.11, "C2–C5": 1.43, "Ir1–C11": 2.09, "C8–C11": 1.44, "C14–C18": 1.5, "Ir1–O19": 2.09, "C18–O19": 1.27, "C18–C20": 1.45, "C20–C22": 1.45, "C22–C23": 1.51, "Ir1–O27": 2.25, "C22–O27": 1.38}, "bader_charge_e": -0.09, "bader_charges_e": {"Ir1": 0.64, "C2": -0.1, "C5": -0.09, "C8": -0.17, "C11": -0.09, "C14": 0.0, "C18": 0.78, "O19": -1.05, "C20": -0.11, "C22": 0.47, "C23": 0.04, "O27": -0.99}, "work_function_eV": {"the_layer_alone": 5.61, "with_it": 4.51}, "wavenumbers_cm-1": "288i 44 65 76 83 93 119 130 141 148 156 172 189 228 234 236 252 275 312 314 362 390 409 433 470 518 530 543 584 587 653 777 798 808 824 852 898 900 904 908 955 969 985 998 1009 1015 1053 1109 1135 1164 1176 1196 1197 1243 1329 1349 1351 1385 1407 1408 1414 1417 1429 1430 1460 1470 2862 2919 2919 2974 2979 2984 2990 3032 3032 3042 3042 3047 3055 3071 3114", "structure_Å": "Ir1 0.00 0.00 2.16; C2 1.33 0.46 3.79; H3 0.85 0.78 4.71; H4 2.06 -0.34 3.92; C5 1.51 1.37 2.70; H6 2.39 1.28 2.06; H7 1.13 2.40 2.78; C8 -1.74 1.85 2.34; H9 -1.29 2.84 2.44; H10 -2.81 1.85 2.05; C11 -1.42 0.91 3.39; H12 -2.17 0.13 3.60; H13 -0.99 1.34 4.30; C14 2.59 -3.50 2.39; H15 2.62 -4.44 1.83; H16 3.47 -2.89 2.16; H17 2.60 -3.75 3.47; C18 1.33 -2.74 2.10; O19 1.46 -1.48 1.97; C20 0.10 -3.51 2.11; H21 0.23 -4.51 2.53; C22 -1.26 -3.02 2.05; C23 -2.37 -3.78 2.72; H24 -2.44 -3.47 3.78; H25 -2.19 -4.87 2.68; H26 -3.33 -3.56 2.23; O27 -1.52 -1.66 2.01; Ir(s) -1.20 -1.08 0.01; B(l) 0.28 0.63 0.15; Ir(s) -1.69 1.63 0.06; Ir(s) -0.62 -3.75 0.07"}}, "notes": ["On the clean face, the reactants are still whole on both sides of the saddle, so it only changes how they're bound.", "Where a top lies below the reactants or the products, the barrier is only the rise to the higher of those."], "doubts": ["Some of these results are doubtful; see the notes after them."], "notes_on_the_results": {"doubts": ["On PET-MAD 21 of 112 starts of Ir(C2H4)2(acac)* broke up, so it may split as it lands. Its state is only the lowest that stayed whole.", "On PET-MAD 16 of 112 starts of Ir(C2H4)2(acac)* on the clean face broke up, so it may split as it lands. Its state is only the lowest that stayed whole."]}, "run_times": ["a search for a fragment's layers with the learned potential PET-MAD (163 atoms): 7,019 s on 16 vCPUs (AMD EPYC).", "anneals by molecular dynamics, and relaxations with a learned potential, and not DFT (124 atoms): 29 s on one shared H100.", "relaxations with a learned potential, and not DFT (124 atoms): 1 s on one shared H100.", "rev-vdW-DF2 relaxation of a slab in our DFT code, 4 runs (124 atoms): 175 to 586 s each on 16 vCPUs (AMD EPYC, Intel Xeon).", "rev-vdW-DF2 single point on a slab in our DFT code, with a search for lower electronic states, 4 runs (124 to 151 atoms): 97 to 1,866 s each on 16 vCPUs (AMD EPYC, Intel Xeon).", "a search for a fragment's poses with the learned potential PET-MAD (151 atoms): 2,896 s on 16 vCPUs (Intel Xeon).", "a search for a step's saddles with the learned potential PET-MAD, 2 runs (151 atoms): 1,832 to 4,633 s each on 16 vCPUs (AMD EPYC, Intel Xeon).", "rev-vdW-DF2 search for a saddle and its ends in our DFT code, with the learned potential PET-MAD choosing the steps, 2 runs (151 atoms): 11,422 to 13,836 s each on 16 vCPUs (Intel Xeon).", "r²SCAN+rVV10 single point on a slab in our DFT code, with a search for lower electronic states, 2 runs (124 to 151 atoms): 389 to 556 s each on 16 vCPUs (Intel Xeon).", "optB88-vdW single point on a slab in our DFT code, with a search for lower electronic states, 2 runs (124 to 151 atoms): 88 to 131 s each on 16 vCPUs (AMD EPYC).", "RPBE single point on a slab in our DFT code, with a search for lower electronic states, 2 runs (124 to 151 atoms): 144 to 227 s each on 16 vCPUs (Intel Xeon).", "rev-vdW-DF2 force constants of an adsorbate by finite differences in our DFT code, 5 runs (151 atoms): 1,975 to 4,403 s each on 16 vCPUs (Intel Xeon)."]}